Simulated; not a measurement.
{"formula": "CeV3(BO3)4", "space_group": "R32", "property": "band gap", "method": {"name": "HSE06, without phonons or spin–orbit coupling", "program": "dft", "known_error": "In our tests on 44 magnetic insulators of 3d metals, HSE06 missed the measured gap, mostly an edge of absorption, by 0.7 eV on average, and was usually too wide."}, "notes": ["Whether the gap is direct is judged in the zone of the magnetic cell, which is twice as large as the crystal's primitive cell and folds its bands.", "Excitations within a partly filled d shell can absorb light far below this gap.", "The remaining notes are on the crystal's structure and ground state.", "r²SCAN+U can choose the wrong magnetic order, or give one to a crystal that really has none."], "caution": "Some of these results are doubtful; see the notes after them.", "structure": {"cell": {"a": 9.636, "c": 7.657}, "sites": [["Ce", "3a", 0, 0, 0], ["V", "9d", 0.5536, 0, 0], ["B", "3b", 0, 0, 0.5], ["B", "9e", 0.444, 0, 0.5], ["O", "9e", 0.5877, 0, 0.5], ["O", "9e", 0.8565, 0, 0.5], ["O", "18f", 0.0269, 0.2164, 0.1864]], "relaxed_in": "r²SCAN+U (U = 1 eV on Ce and 1 eV on V)", "starting_structure": "a calculated one from the Alexandria database"}, "values": {"band_gap_eV": 2.96, "gap_type": "direct", "least_direct_gap_eV": 2.96, "sizes_of_the_largest_moments_within_atomic_spheres_μB": {"V": 1.55, "Ce": 0.95}}, "ground_state": {"method": "r²SCAN+U", "program": "dft", "energy_above_hull_meV_per_atom": 19, "band_gap_eV": 0.93, "magnetic_order": "antiferromagnetic"}, "notes_on_the_results": {"notes": ["HSE06's state is the lower of two that were found with the d or f orbitals filled differently, by 33 meV per atom."]}, "run_times": {"this_property": ["HSE06 single point with band energies, with its SCF unconverged (40 atoms, 3×3×3 k-mesh, bands at 3 k-points, spin-polarised): 1.9 min on 16 vCPUs (AMD EPYC).", "HSE06 single point with band energies, 2 runs (40 atoms, 3×3×3 k-mesh, bands at 3 k-points, spin-polarised): 8.5 to 19 min each on 16 vCPUs (AMD EPYC).", "PBEsol+U single point, 2 runs (40 atoms, 9 k-points, spin-polarised): 16 to 25 s each on 4 vCPUs (AMD EPYC).", "PBEsol+U search for the lowest filling of the orbitals (40 atoms, 9 k-points, spin-polarised, light settings): 2.4 min on 4 vCPUs (AMD EPYC).", "Together these used 8.1 vCPU-hours."]}}